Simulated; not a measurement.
{"formula": "Cu6FeO8", "space_group": "Fm-3m", "property": "relaxed structure and formation energy", "method": {"name": "r²SCAN+U (U = 3 eV on Cu and 2.5 eV on Fe)", "program": "dft", "known_error": "On oxides, oxysalts and halides of mono- and divalent Cu in our tests, each left out of the fit of its elements' energies, it missed measured formation enthalpies by 0.02 eV per atom on average. Its competing phases and elements may have used any of our builds. Put on one zero, their energies agreed within 0.13 meV per atom in nine of ten, but about one magnetic run in fifty ended in another state."}, "notes": ["A learned potential took the relaxation's first steps, and DFT finished it. No distortion of lower symmetry was looked for, except any that an order of spins or orbitals brings, so the crystal may be unstable against one.", "The hull is built from a list of measured and predicted phases of these elements, in the same method. Most of those were relaxed by a learned potential and then loosely by DFT, which in a few left the potential's cell as it was.", "The energies of the metals with a U, and of O₂, F₂ and Cl₂, each have a shift that is fitted to measured formation enthalpies.", "The formation energy is relative to Cu's fitted energy, Fe's fitted energy and O₂'s fitted energy.", "Our list of phases has no other structure of this formula, so none was compared.", "r²SCAN+U can choose the wrong magnetic order, or give one to a crystal that really has none."], "caution": "Some of these results are doubtful; see the notes after them.", "structure": {"cell": {"a": 9.059}, "sites": [["Cu", "24d", 0, 0.25, 0.25], ["Fe", "4a", 0, 0, 0], ["O", "32f", 0.1388, 0.1388, 0.1388]], "relaxed_in": "r²SCAN+U (U = 3 eV on Cu and 2.5 eV on Fe)", "before_relaxation": {"source": "a calculated one, made by putting other elements into a structure from the Materials Project or the Crystallography Open Database and relaxing it with the learned potential PET-OMat", "space_group": "Fm-3m", "cell": {"a": 9.108}, "sites": [["Cu", "24d", 0, 0.25, 0.25], ["Fe", "4a", 0, 0, 0], ["O", "32f", 0.1395, 0.1395, 0.1395]]}}, "values": {"formation_energy_eV_per_atom": -0.855, "energy_above_hull_meV_per_atom": 80, "band_gap_eV": 0.0, "states_at_fermi_level_per_eV_per_atom": 0.01, "unenhanced_sommerfeld_coefficient_mJ_per_K2_per_mol_of_atoms": 0.02, "density_g_per_cm3": 5.05, "volume_Å3_per_atom": 12.39, "magnetic_order": "ferrimagnetic", "kind_of_order_is_decided_in_this_method": false, "net_moment_μB_per_formula_unit": 4.0, "dimensions_of_bonding": 3, "is_polar": false, "nearest_neighbours_Å": {"Cu–O": 1.9, "Fe–O": 2.18}, "neighbours": {"Cu": "4 O at 1.90 Å [CuO₄ square, angles 83 to 97°]", "Fe": "8 O at 2.18 Å [FeO₈ cube]", "O": "3 Cu at 1.90 Å and 1 Fe at 2.18 Å"}, "shortest_distances_of_other_pairs_Å": {"Cu–Cu": 3.2, "Cu–Fe": 3.2}, "lowest_mixture_of_other_formulas": [{"formula": "CuO", "space_group": "C2/c", "share_of_atoms": 0.8, "formation_energy_eV_per_atom": -0.813, "structure_is_from": "the Materials Project"}, {"formula": "Fe2O3", "space_group": "R-3c", "share_of_atoms": 0.167, "formation_energy_eV_per_atom": -1.703, "structure_is_from": "the Materials Project"}, {"formula": "O2", "share_of_atoms": 0.033}], "energy_above_that_mixture_meV_per_atom": 80}, "notes_on_the_results": {"notes": ["The states at the Fermi level are averaged over about 0.1 eV. The mesh of k-points doesn't resolve so few, so they and the Sommerfeld coefficient are only rough.", "Through its 4 O, Cu shares edges with 2 Fe, and corners with 8 Cu (Cu–O–Cu 115°). Through its 8 O, Fe shares edges with 12 Cu.", "The magnetic order is undecided, since the lowest states are too close to rank with confidence.", "In its magnetic order, a distortion strains the crystal by up to 1.2% and shifts atoms by up to 0.07 Å, which is averaged out in the structure that is given. Before that averaging, half of Cu has 4 O at 1.92 Å, 1/3 has 4 O (2 at 1.90 and 2 at 1.91 Å) and 1/6 has 4 O at 1.85 Å; Fe has 8 O (2 at 2.13, 2 at 2.15 and 4 at 2.22 Å).", "Occupations of the d shells' natural orbitals, out of 1 for each spin, with U = 3 eV on Cu and 2.5 eV on Fe: 5/6 of Cu, majority 1.00, 0.99 × 2, 0.98, 0.97 and minority 1.00, 0.99 × 2, 0.97, 0.44; 1/6 of Cu, majority 0.99 × 3, 0.97, 0.75 and minority 1.00, 0.99 × 2, 0.97, 0.60; Fe, majority 1.00 × 2, 0.99 × 3 and minority 0.25, 0.23, 0.21, 0.04 × 2.", "The electrons with a U may settle in several states, and this is the lowest that a search found in this cell.", "Any gap is under 0.05 eV, as the valence and conduction bands touch or nearly do. They are at most 0.04 eV apart.", "The crystal comes out as a metal with its U, which suits insulators: a U favours moments, and an order of charges or orbitals that would open a gap can be missed."]}, "run_times": {"relaxation_and_ground_state": ["r²SCAN+U single point, 25 runs (15 atoms): from 6 s (5×5×5 k-mesh, light settings) to 2.3 min (8×8×8 k-mesh, spin-polarised) on 4 vCPUs, summing to 10 min.", "r²SCAN+U search for the lowest filling of the orbitals, 3 runs (15 atoms, 16 k-points, spin-polarised, light settings): 18 to 53 s each on 4 vCPUs (Intel Xeon), summing to 1.9 min.", "r²SCAN+U relaxation, 4 runs (15 atoms, spin-polarised): from 31 s (6×6×6 k-mesh, 4 steps) to 88 s (6×6×6 k-mesh, 8 steps) on 4 vCPUs, summing to 3.8 min.", "r²SCAN+U single point, 8 runs (spin-polarised): from 13 s (15 atoms, 5×5×5 k-mesh, light settings) to 6.2 min (30 atoms, 256 k-points) on 16 vCPUs (Intel Xeon), summing to 9.4 min.", "r²SCAN+U single point, 5 runs (15 atoms, spin-polarised, light settings): from 24 s (6×6×6 k-mesh) to 29 s (5×5×5 k-mesh) on 4 vCPUs (Intel Xeon), summing to 2.3 min.", "r²SCAN+U relaxation (30 atoms, 64 k-points, spin-polarised, 9 steps): 92 s on 16 vCPUs (Intel Xeon).", "r²SCAN+U single point with band energies (15 atoms, 8×8×8 k-mesh, bands at 327 k-points, spin-polarised): 53 s on 16 vCPUs (Intel Xeon 6975P-C).", "r²SCAN+U single point with band energies, 3 runs (15 atoms, 8×8×8 k-mesh, spin-polarised): from 71 s (bands at 21 k-points) to 2.8 min (bands at 30 k-points) on 4 vCPUs, summing to 5.2 min.", "Together these used 4.7 vCPU-hours."]}}